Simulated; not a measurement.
{"formula": "Zn2SiO4", "space_group": "I-42m", "property": "Pockels effect", "method": {"name": "r²SCAN perturbation theory for χ⁽²⁾, the Raman tensors, the Born charges and the vibrations at Γ, in a clamped cell at 0 K and at low optical frequency", "program": "The DFT code for χ⁽²⁾, the Raman tensors and the refractive indices for the vibrations, the Born charges and the clamped permittivity for the crystal's structure, with our own scripts for combining those by Veithen, Gonze and Ghosez's formula", "known_error": "In our tests on ten bulk crystals with gaps over 1.5 eV in r²SCAN, a main entry was typically 16% from the measured one and 0.6 to 1.3 times it, but three or four times off against films of AlN and GaN, and other entries were rougher."}, "notes": ["r is in Voigt's notation, with x, y and z along a, b and c. Symmetry gives the entries that aren't listed, and all change sign in the inverted crystal.", "Each largest value is over all polarisations of the light and directions of the field. The field's sense, which isn't given, is the one that makes r positive, and its parts' signs follow that.", "A field E changes the refractive index n by −n³rE/2.", "r²SCAN can make the gap of an oxide of Zn far too narrow and the electrons' response too large, as in our tests it made ZnO's d₃₃ three times what Zu et al. (arXiv:2304.14532) measured.", "The remaining notes are on the crystal's structure and ground state.", "The gap in r²SCAN is typically 20 to 30% too narrow, by our tests."], "caution": "The crystal's structure or ground state is in some doubt; see the notes after the results.", "values": {"largest_r_pm_per_V": 0.26, "largest_n3r_pm_per_V": 1.36, "largest_n3r_over_the_permittivity_along_the_field_pm_per_V": 0.22, "of_the_largest_r": {"light_polarised": "at θ = 47° from z and φ = 45° from x", "field": "at θ = 74° from z and φ = −135° from x", "electrons_part_pm_per_V": 0.02, "ions_part_pm_per_V": 0.24, "clamped_permittivity_along_the_field": 6.29, "vibrations_that_give_most": [{"frequency_cm-1": 911, "part_pm_per_V": 0.18, "kinetic_energy": "59% on O and 41% on Si"}, {"frequency_cm-1": 178, "part_pm_per_V": -0.11, "kinetic_energy": "60% on O and 36% on Zn"}, {"frequency_cm-1": 568, "part_pm_per_V": 0.09, "kinetic_energy": "79% on O and 17% on Si"}]}, "r_pm_per_V": {"r41": 0.25, "r63": -0.13}, "electrons_parts_pm_per_V": {"r41": 0.03, "r63": 0.03}, "ions_parts_pm_per_V": {"r41": 0.22, "r63": -0.15}, "refractive_indices_for_light_polarised": {"across c": 1.746, "along c": 1.736}}, "measured": ["Measured on Zn2SiO4 (willemite, R-3): refractive index 1.696 (at 589 nm, in the basal plane).", "Measured on Zn2SiO4 (R-3): refractive index 1.719 (powder, at 589 nm, along c, grain immersion in white light).", "Measured on Zn2SiO4 (willemite, R-3): refractive index 1.691 (single crystal, at 589 nm, in the basal plane, approximate).", "Measured on Zn2SiO4 (willemite, R-3): refractive index 1.723 (single crystal, at 589 nm, along c, 298 K).", "Measured on Zn2SiO4 (willemite): refractive index 1.691 (single crystal, at 589 nm, in the basal plane, natural crystal, 1.33% impurities)."], "structure": {"cell": {"a": 4.727, "c": 7.692}, "sites": [["Zn", "4d", 0, 0.5, 0.25], ["Si", "2a", 0, 0, 0], ["O", "8i", 0.2, 0.2, 0.1215]], "relaxed_in": "r²SCAN", "starting_structure": "a calculated one from the Alexandria database"}, "ground_state": {"method": "r²SCAN", "program": "dft", "energy_above_hull_meV_per_atom": 30, "magnetic_order": "none"}, "notes_on_the_results": {"notes": ["The electrons' response keeps r²SCAN's own gap, which is about 3.3 eV on its k-mesh, though a mesh can miss the band edges. The cell is clamped, as above its acoustic resonances, so the part that a piezoelectric strain adds is left out.", "The product n³r is largest for about the same light and field as r.", "The ratio of n³r to the clamped permittivity along the field is largest for about the same light and field as r.", "The structure was relaxed with older ones. The vibrations and the Born charges have the older ones too.", "The remaining notes are on the crystal's structure and ground state.", "The crystal lies 30 meV per atom above another structure of this formula, a measured one (COD 9007627) in space group R-3."]}, "run_times": {"this_property": ["r²SCAN DFPT Γ-point phonons, permittivity and Born charges with their ground state (7 atoms, 5×5×5 k-mesh, further k-points of its own for the field's response): 26 s on 4 vCPUs (Intel Xeon).", "r²SCAN DFPT Raman tensors and χ⁽²⁾ with their ground state (7 atoms, 4×4×4 k-mesh, further k-points of its own for the field's response): 53 s on 16 vCPUs (Intel Xeon).", "Together these used 16 vCPU-minutes."]}}